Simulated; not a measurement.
{"material": "amorphous SiO₂/largely crystalline HfO₂ with an oxide layer of Ac, at 3.6×10¹⁴ cations/cm²", "family": "thinner and thicker dipole layers between amorphous silica and largely crystalline hafnia", "design": {"dopant": "Ac", "codopant": null, "share": 50, "cations": 4}, "added_cations_1e14_per_cm2": {"Ac": 3.63}, "method": "Learned potentials made this structure. NEP89 quenched the two films, and PET-MAD relaxed them, and then, with every mass set to 25 u, melted the middle of the stack at 5000 K, held it at 3200 K for 4.5 ps, cooled it to 1400 K in 9 ps and then to 100 K, and relaxed it. r²SCAN at 500 eV (PAW, Γ point, dipole correction) then relaxed it for up to 12 steps, towards 0.12 eV/Å. Atoms tagged 0 stayed where the potentials put them, and those tagged 2 moved as one body. The undoped stacks' and crystalline oxides' values were calculated beforehand in the DFT code, with the same PAW files. A threshold shift is the vacuum step of a blank, which is the same stack with a layer of HfO₂, less this stack's. The blank's layer has as many cations as this one. What HSE06 adds to the blank is taken from a blank with eight. No cell was tested for whether bonds still join the silica to the hafnia.", "check_against_measurements": "At this dose the method failed its check. With La, Al and Y, mean shifts from the blank were 0.165 V off, where predicting no shift gives 0.166, though the three came out in the measured order. From the stack with no layer, which wasn't the check's zero, they were 0.05 V off. The measured values were interpolated or scaled from other doses, and the other elements and quantities are unchecked at this one. No measured shift was compared for Ac.", "limits": "There is no silicon channel, gate metal or fixed charge, and the layer was put at the interface by hand. The potentials have no explicit long-range electrostatics. PET-MAD's energies favour large dipoles more than r²SCAN's do, so it probably exaggerates differences between layers. The slab's free faces can set its gap. The melt's height is fixed by an assumed volume for each oxide, which the added thickness mostly repeats.", "note": "This is one small glass. Its step scatters from glass to glass by 0.6 to 1.2 V, depending on the layer, so only the mean of many is a prediction. A state's shares are as the DFT code divides it among the atoms, and another division would give other shares.", "zero_of_the_shifts": "The blank only adds HfO₂ to HfO₂, which should shift nothing, yet its vacuum step lies 0.21 ± 0.05 V from that of the stack with no layer, for an unknown cause. So the zero of these shifts is unsure by about that much, and those from the blank were mostly more negative than the measured ones.", "threshold_shift_of_all_cells_V": {"mean": -0.321, "standard_error": 0.074, "cells": 128, "mean_from_the_stack_with_no_layer": -0.108}, "r2SCAN": {"vacuum_step_hafnia_less_silica_eV": 0.598, "slab_gap_eV": 3.142, "highest_filled_state_shares": {"O": 0.96, "Si": 0.0, "Hf": 0.04, "Ac": 0.0}, "lowest_empty_state_shares": {"O": 0.6, "Si": 0.39, "Hf": 0.0, "Ac": 0.01}, "threshold_shift_V": -2.59, "largest_force_left_eV_per_angstrom": 0.44, "dopants": {"Ac": {"effective_coordination_number": 5.46, "oxygen_bond_angstrom": 2.512, "share_of_its_oxygens_on_Si": 0.25, "share_of_its_oxygens_on_Hf": 0.9}}, "Si_O_Si_bridges": 45, "oxygens_on_one_Si": 6, "O_O_bonds": 0}, "structure_from_the_learned_potentials": {"cell_angstrom": [10.5, 10.5, 28.0], "elements": "O O O Si O Si O Si O O O Si Si O Si O Si O O Si O O O Si Si O O O Si Si O Si O Si O Si O Si O Si O O Si O Si O O O O Si O O O O O O O O O O Si O Si O Si O O O O O Si O Hf Hf O Hf O O O O O O Hf O Hf Hf O Hf O Hf O O O O O Hf Hf Hf O O Hf O Hf O O O O Hf Hf O O O Hf O O O Hf O O Hf O O O Hf O O O O O O Hf O Hf O O O Hf O O Hf O O Hf O O Ac O O Ac O Ac O O Ac", "tags": "1110100110100011111010010000001110010101011001001011010100111100100011102221121221221211112211121112121211212121221211222122212121112122121212211111111111", "positions_angstrom": [[2.417, 5.865, 9.773], [3.963, 1.945, 11.745], [4.268, 0.328, 9.638], [3.048, 6.274, 8.364], [5.841, 6.032, 9.831], [3.704, 4.766, 5.899], [3.866, 1.414, 7.409], [4.218, 0.388, 11.284], [8.955, 9.533, 13.979], [5.513, 8.206, 5.284], [6.771, 5.062, 12.036], [8.765, 9.824, 6.217], [5.03, 0.634, 8.226], [2.208, 0.648, 5.46], [1.818, 8.889, 11.608], [5.595, 10.173, 11.77], [5.669, 7.33, 8.904], [8.176, 9.247, 11.44], [8.646, 1.576, 9.723], [8.962, 6.721, 6.408], [5.108, 6.074, 13.851], [8.94, 5.704, 7.688], [10.147, 10.12, 5.372], [2.365, 5.87, 11.39], [7.987, 1.631, 8.203], [7.657, 6.452, 5.437], [0.04, 3.918, 8.845], [5.44, 9.821, 7.334], [5.764, 9.775, 5.727], [8.961, 4.293, 8.484], [2.918, 10.083, 11.886], [6.597, 8.936, 11.33], [1.49, 9.277, 9.989], [3.611, 1.467, 5.809], [2.461, 5.691, 5.296], [6.472, 6.297, 13.089], [8.666, 0.412, 7.406], [9.248, 1.918, 11.229], [1.766, 6.825, 7.542], [1.284, 10.376, 8.914], [6.324, 6.992, 7.481], [7.931, 4.397, 9.744], [3.862, 3.392, 10.938], [6.371, 1.542, 8.276], [6.106, 6.777, 5.876], [9.872, 0.587, 11.941], [8.414, 3.063, 7.554], [5.112, 5.533, 5.473], [1.044, 1.402, 9.045], [1.471, 6.856, 5.934], [6.263, 8.571, 9.77], [0.304, 8.746, 12.173], [4.819, 0.511, 5.132], [3.548, 4.749, 11.778], [8.879, 8.308, 6.813], [5.355, 3.562, 10.291], [3.632, 4.993, 7.519], [3.628, 3.132, 5.486], [2.629, 7.491, 11.777], [0.194, 2.728, 11.113], [9.412, 9.621, 12.448], [6.301, 7.718, 12.327], [1.202, 9.896, 5.879], [1.726, 8.403, 5.399], [6.508, 4.717, 10.471], [1.096, 9.805, 7.483], [4.09, 7.516, 8.562], [7.354, 10.024, 5.4], [8.268, 2.691, 12.171], [2.572, 3.21, 9.918], [0.987, 2.941, 9.743], [10.402, 6.494, 5.666], [4.115, 9.38, 22.434], [9.372, 9.375, 22.446], [5.262, 0.627, 22.868], [5.751, 9.63, 18.49], [4.649, 2.551, 17.645], [0.336, 2.375, 21.049], [9.992, 0.746, 15.674], [5.588, 5.879, 21.049], [5.258, 4.13, 22.863], [2.983, 4.086, 14.978], [4.111, 5.876, 22.433], [8.118, 2.375, 20.863], [5.45, 1.899, 15.973], [1.453, 0.627, 21.331], [4.125, 0.296, 18.879], [2.596, 5.858, 18.619], [6.888, 0.668, 19.203], [0.204, 9.313, 15.588], [0.339, 9.377, 21.051], [8.113, 5.879, 20.862], [1.621, 0.668, 19.218], [8.263, 5.833, 17.348], [4.391, 5.5, 17.787], [1.448, 7.626, 21.327], [4.449, 5.303, 15.586], [3.046, 2.101, 18.728], [3.105, 6.829, 15.438], [2.822, 0.632, 22.807], [2.526, 9.418, 18.718], [0.015, 7.621, 22.861], [6.432, 5.989, 18.23], [5.258, 7.627, 22.864], [6.128, 6.811, 16.335], [6.911, 1.317, 14.436], [8.076, 0.627, 22.824], [8.173, 7.129, 15.914], [4.113, 2.376, 22.436], [10.148, 7.364, 15.346], [2.861, 5.873, 20.844], [1.658, 9.373, 16.917], [1.449, 4.125, 21.329], [2.867, 9.388, 20.846], [9.56, 3.08, 18.483], [5.593, 9.38, 21.054], [7.74, 2.486, 18.748], [6.72, 4.144, 19.142], [2.818, 4.128, 22.802], [9.37, 2.373, 22.446], [0.333, 5.874, 21.046], [1.77, 7.592, 19.208], [8.073, 7.628, 22.819], [6.703, 4.128, 21.345], [0.015, 4.124, 22.864], [4.121, 8.547, 17.783], [2.866, 2.375, 20.845], [7.582, 1.976, 16.793], [2.819, 7.629, 22.796], [1.645, 9.752, 14.332], [8.025, 0.269, 15.693], [8.491, 8.998, 16.564], [9.367, 5.873, 22.445], [6.481, 7.758, 19.123], [8.072, 4.126, 22.819], [8.122, 9.385, 20.863], [0.478, 3.702, 17.346], [0.019, 0.624, 22.866], [1.926, 3.99, 19.124], [6.708, 0.628, 21.348], [7.771, 6.209, 14.08], [5.592, 2.377, 21.055], [6.703, 7.628, 21.346], [6.032, 10.293, 16.581], [1.059, 5.431, 12.142], [8.041, 3.507, 14.321], [3.91, 1.002, 15.108], [5.88, 3.795, 15.372], [1.788, 1.855, 14.649], [10.416, 3.738, 15.386], [3.88, 9.004, 15.378], [1.257, 5.548, 17.194], [1.842, 2.288, 17.046], [1.195, 5.772, 14.538]]}, "structure_after_r2SCAN": {"cell_angstrom": [10.5, 10.5, 28.0], "elements": "O O O Si O Si O Si O O O Si Si O Si O Si O O Si O O O Si Si O O O Si Si O Si O Si O Si O Si O Si O O Si O Si O O O O Si O O O O O O O O O O Si O Si O Si O O O O O Si O Hf Hf O Hf O O O O O O Hf O Hf Hf O Hf O Hf O O O O O Hf Hf Hf O O Hf O Hf O O O O Hf Hf O O O Hf O O O Hf O O Hf O O O Hf O O O O O O Hf O Hf O O O Hf O O Hf O O Hf O O Ac O O Ac O Ac O O Ac", "tags": "1110100110100011111010010000001110010101011001001011010100111100100011102221121221221211112211121112121211212121221211222122212121112122121212211111111111", "positions_angstrom": [[2.446, 5.867, 9.761], [3.964, 1.959, 11.733], [4.29, 0.345, 9.64], [3.048, 6.274, 8.364], [5.822, 6.004, 9.793], [3.704, 4.766, 5.899], [3.866, 1.414, 7.409], [4.166, 0.383, 11.289], [8.881, 9.211, 13.799], [5.513, 8.206, 5.284], [6.666, 4.986, 11.98], [8.765, 9.824, 6.217], [5.03, 0.634, 8.226], [2.208, 0.648, 5.46], [1.715, 8.893, 11.994], [5.509, 10.11, 11.78], [5.649, 7.312, 8.9], [8.062, 9.354, 11.259], [8.665, 1.519, 9.696], [8.962, 6.721, 6.408], [5.073, 6.085, 13.814], [8.94, 5.704, 7.688], [10.147, 10.12, 5.372], [2.341, 5.896, 11.366], [7.987, 1.631, 8.203], [7.657, 6.452, 5.437], [0.04, 3.918, 8.845], [5.44, 9.821, 7.334], [5.764, 9.775, 5.727], [8.961, 4.293, 8.484], [2.875, 10.159, 11.954], [6.522, 8.922, 11.297], [1.553, 9.374, 10.095], [3.611, 1.467, 5.809], [2.461, 5.691, 5.296], [6.448, 6.215, 13.025], [8.666, 0.412, 7.406], [9.236, 1.856, 11.211], [1.766, 6.825, 7.542], [1.281, 10.355, 8.952], [6.324, 6.992, 7.481], [7.899, 4.39, 9.707], [3.835, 3.396, 10.92], [6.371, 1.542, 8.276], [6.106, 6.777, 5.876], [9.788, 0.556, 12.047], [8.414, 3.063, 7.554], [5.112, 5.533, 5.473], [1.038, 1.409, 8.942], [1.471, 6.856, 5.934], [6.188, 8.565, 9.745], [0.087, 8.613, 11.833], [4.819, 0.511, 5.132], [3.524, 4.75, 11.764], [8.879, 8.308, 6.813], [5.301, 3.543, 10.208], [3.632, 4.993, 7.519], [3.628, 3.132, 5.486], [2.586, 7.477, 11.848], [0.203, 2.616, 11.081], [9.315, 9.508, 12.278], [6.36, 7.677, 12.303], [1.202, 9.896, 5.879], [1.726, 8.403, 5.399], [6.465, 4.671, 10.416], [1.096, 9.805, 7.483], [4.09, 7.516, 8.562], [7.354, 10.024, 5.4], [8.225, 2.707, 12.044], [2.552, 3.197, 9.904], [0.977, 2.894, 9.711], [10.402, 6.494, 5.666], [4.139, 9.042, 22.16], [9.396, 9.037, 22.172], [5.286, 0.289, 22.594], [5.764, 9.281, 18.25], [4.759, 2.156, 17.414], [0.359, 2.037, 20.776], [10.103, 0.399, 15.348], [5.611, 5.541, 20.775], [5.282, 3.792, 22.589], [3.024, 3.744, 14.737], [4.135, 5.538, 22.16], [8.142, 2.037, 20.589], [5.48, 1.512, 15.699], [1.477, 0.289, 21.058], [4.136, -0.06, 18.628], [2.592, 5.547, 18.336], [6.901, 0.322, 18.934], [0.211, 8.942, 15.305], [0.362, 9.039, 20.777], [8.137, 5.54, 20.588], [1.649, 0.34, 18.935], [8.242, 5.452, 17.102], [4.418, 5.116, 17.565], [1.472, 7.288, 21.054], [4.437, 4.958, 15.411], [3.12, 1.756, 18.476], [3.048, 6.432, 15.461], [2.846, 0.294, 22.533], [2.52, 9.093, 18.393], [0.039, 7.283, 22.587], [6.434, 5.655, 18.031], [5.281, 7.289, 22.591], [6.145, 6.629, 16.208], [6.963, 1.015, 14.209], [8.1, 0.289, 22.551], [8.187, 6.886, 15.808], [4.136, 2.038, 22.162], [10.14, 7.021, 15.177], [2.884, 5.535, 20.571], [1.778, 9.139, 16.478], [1.473, 3.787, 21.055], [2.89, 9.05, 20.572], [9.549, 2.691, 18.242], [5.617, 9.042, 20.78], [7.72, 2.144, 18.498], [6.73, 3.806, 18.896], [2.842, 3.79, 22.528], [9.394, 2.034, 22.172], [0.357, 5.536, 20.772], [1.769, 7.28, 18.92], [8.096, 7.29, 22.545], [6.727, 3.79, 21.071], [0.038, 3.786, 22.59], [4.148, 8.195, 17.556], [2.889, 2.037, 20.571], [7.631, 1.69, 16.523], [2.842, 7.291, 22.523], [1.58, 9.087, 13.715], [8.106, -0.019, 15.46], [8.702, 8.755, 16.403], [9.391, 5.535, 22.171], [6.522, 7.428, 18.895], [8.095, 3.788, 22.545], [8.146, 9.047, 20.59], [0.524, 3.311, 17.189], [0.043, 0.286, 22.592], [1.971, 3.651, 18.87], [6.731, 0.29, 21.075], [7.752, 6.044, 13.982], [5.616, 2.039, 20.781], [6.726, 7.29, 21.072], [6.122, 9.912, 16.325], [0.989, 5.383, 11.971], [8.073, 3.31, 14.285], [3.938, 0.569, 14.9], [5.842, 3.467, 15.146], [1.848, 1.542, 14.424], [10.486, 3.341, 15.216], [4.08, 8.514, 15.106], [1.165, 5.192, 17.026], [1.937, 1.965, 16.813], [1.172, 5.392, 14.4]]}, "run_times": ["melt and quench of 2 cells with the learned potential PET-MAD, 64 runs (154 atoms): 1,925 to 4,629 s each on 4 vCPUs (AMD EPYC, Intel Xeon).", "r²SCAN relaxation, 128 runs (154 atoms): 229 to 1,231 s each on 16 vCPUs (AMD EPYC, Intel Xeon).", "HSE06 single point, 4 runs (154 atoms): 626 to 1,275 s each on 16 vCPUs (AMD EPYC)."]}